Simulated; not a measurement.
{"formula": "BiTeI", "space_group": "P3m1", "property": "the optical frequencies, with the atoms that move in each", "method": {"name": "lattice dynamics at Γ, starting from the crystal as relaxed in rev-vdW-DF2", "program": "VASP 6.6.1", "run_in": "rev-vdW-DF2", "as_run": ["VASP calculated the vibrations at Γ from displacements in rev-vdW-DF2, for the relaxed crystal."], "in_general": "The harmonic frequencies at the zone centre of the primitive cell are calculated in the ground state's own method and magnetic order, for a metal or an insulator. They leave out the longitudinal shift, anharmonicity and the rest of the zone, so they can't show that a crystal is stable. Against 15 or more crystals' measurements, r²SCAN's and HSE06's highest frequency was typically 2 or 3% off, more if soft. Our DFT code gives the force constants, or VASP the forces on displaced atoms, from which our own scripts take them. The scripts impose the crystal's symmetry and the acoustic sum rule, and find the modes.", "caveats": ["It is sometimes given in P3, a subgroup of this structure's P3m1."]}, "notes": ["VASP calculated the vibrations at Γ from displacements in rev-vdW-DF2, for the relaxed crystal."], "structure": {"cell": {"a": 4.377, "c": 6.919}, "sites": [["Bi", "1a", 0, 0, 0], ["Te", "1b", "1/3", "2/3", 0.2484], ["I", "1c", "2/3", "1/3", 0.6942]], "relaxed_in": "rev-vdW-DF2", "starting_structure": "a calculated one from the Materials Project"}, "values": {"lowest_optical_vibration_at_Γ_in_cm⁻¹": 61, "highest_vibration_at_Γ_without_the_longitudinal_shift_in_cm⁻¹": 147}, "notes_on_the_results": {"notes": ["Optical vibrations at Γ in cm⁻¹, each with the element that has the largest share of its kinetic energy: 61 (×2, 67% I), 95 (71% I), 106 (×2, 72% Te), 147 (53% Te). In a polar crystal these are the transverse frequencies.", "Each element's frequency in cm⁻¹, if one of its atoms moved in every primitive cell, all in step, with the other atoms held, as a root mean square over sites and directions: Bi 78, Te 99 and I 66. The root mean square of all the frequencies at Γ, with the three acoustic ones as zero, is 82 cm⁻¹."]}, "run_times": {"this_calculation": ["VASP, rev-vdW-DF2 forces in one displaced cell for Γ phonons, 6 runs (3 atoms, 240 k-points): 40 s to 3.6 min each on 16 vCPUs, summing to 7.7 min."]}}